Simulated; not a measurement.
{"formula": "La3BiSn4O14", "space_group": "R-3m", "property": "electric field gradients and quadrupole couplings", "method": {"name": "r²SCAN", "program": "dft", "known_error": "In our tests on 74 crystals, 83 quadrupole couplings of various elements lay typically 10% from the measured ones, and within 25% four times in five, though small ones can be far off."}, "notes": ["The gradients are for atoms at rest. Vzz is the tensor's principal value of largest size. A coupling is the size of eQVzz/h, for the isotope's tabulated quadrupole moment Q (Stone, IAEA, INDC(NDS)-0833, 2021, and for Bi arXiv:2503.19488). A site's number counts its element's sites in the structure's order. The gradients are calculated with harder PAW data than usual, which can change the gradients at elements other than Bi by about a tenth.", "Spin–orbit coupling is left out, which can move the gradients at and beside Bi and Sn. In our tests it moved some heavy elements' by next to nothing, and Bi's in Bi₂Se₃ by over half."], "caution": "Some of these results are doubtful; see the notes after them.", "structure": {"cell": {"a": 7.58, "c": 18.472}, "sites": [["La", "9d", 0.5, 0, 0.5], ["Bi", "3a", 0, 0, 0], ["Sn", "3b", 0, 0, 0.5], ["Sn", "9e", 0.5, 0, 0], ["O", "6c", 0, 0, 0.1237], ["O", "18h", 0.1369, 0.8631, 0.4435], ["O", "18h", 0.1366, 0.8634, 0.6931]], "relaxed_in": "r²SCAN", "starting_structure": "a guess, made by putting other elements into another crystal's structure, and relaxing or resizing it with learned potentials"}, "values": {"sites": {"La": {"Vzz_1e21_V_per_m2": -13.6, "asymmetry": 0.07, "isotope": "139La", "quadrupole_coupling_size_MHz": 67.6, "highest_NQR_line_MHz": 14.5}, "Bi": {"Vzz_1e21_V_per_m2": -26.1, "asymmetry": 0.0, "Vzz_axis": "along c (towards a neighbouring O)", "isotope": "209Bi", "quadrupole_coupling_size_MHz": 266, "highest_NQR_line_MHz": 44.3}, "Sn1": {"Vzz_1e21_V_per_m2": 6.53, "asymmetry": 0.0}, "Sn2": {"Vzz_1e21_V_per_m2": 6.17, "asymmetry": 0.11}, "O1": {"Vzz_1e21_V_per_m2": 3.57, "asymmetry": 0.0, "isotope": "17O", "quadrupole_coupling_size_MHz": 2.21, "highest_NQR_line_MHz": 0.663}, "O2": {"Vzz_1e21_V_per_m2": -5.68, "asymmetry": 0.89, "isotope": "17O", "quadrupole_coupling_size_MHz": 3.52, "highest_NQR_line_MHz": 0.947}, "O3": {"Vzz_1e21_V_per_m2": -5.57, "asymmetry": 0.64, "isotope": "17O", "quadrupole_coupling_size_MHz": 3.45, "highest_NQR_line_MHz": 0.967}}}, "ground_state": {"method": "r²SCAN", "program": "dft", "energy_above_hull_meV_per_atom": 2, "magnetic_order": "none"}, "notes_on_the_results": {"notes": ["By Löwdin's projections, Bi's p orbital along the axis of Vzz holds 0.51 electrons, and the two across it 0.50 each on average. These counts move charge from anions to cations, so they compare only between sites with like neighbours, and to about 0.03 electron. In our tests an imbalance of under 0.2 electron followed the gradient poorly.", "Where the asymmetry is near 1, Vzz's sign and axis say little.", "The remaining notes are on the crystal's structure and ground state.", "Without spin–orbit coupling, a wide gap in r²SCAN of an oxide of Bi is typically within about 10% of the measured edge of absorption."]}, "run_times": {"this_property": ["r²SCAN single point with electric field gradients (22 atoms, 5×5×5 k-mesh, 800 eV cutoff): 39 s on 4 vCPUs (AMD EPYC).", "r²SCAN single point (22 atoms, 5×5×5 k-mesh): 24 s on 4 vCPUs (AMD EPYC).", "Together these used 4.2 vCPU-minutes."]}}